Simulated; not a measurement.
{"formula": "Sr3Gd4O9", "space_group": "R3", "property": "shifts of the vibrations at Γ with pressure", "method": {"name": "harmonic modes at Γ, from force constants by displacements in r²SCAN, in cells with 2% less and more volume, with the shape and atoms relaxed, in the same magnetic order", "program": "The DFT code, with our own scripts for the modes and their slopes", "known_error": "We haven't tested a magnet's slopes against measurement, but in 14 insulators without moments, half of 62 measured slopes, all under 10 cm⁻¹ per GPa, were met within 0.4."}, "notes": ["A Grüneisen parameter is −d ln ν/d ln V, and a slope is that times the frequency over the bulk modulus, both at zero pressure and 0 K.", "In our tests, two codes' Grüneisen parameters differed by up to 0.15 for lines above 170 cm⁻¹, and mostly by up to 0.4 for those from 90 to 150, and none under 90 was compared. For a line near 90 cm⁻¹ that pressure softens fast, they were −5.9 and −4.4.", "Polar modes are taken at their transverse frequencies.", "The remaining notes are on the crystal's structure and ground state.", "The gap in r²SCAN is typically 20 to 30% too narrow, by our tests.", "r²SCAN can choose the wrong magnetic order, or give one to a crystal that really has none."], "caution": "The crystal's structure or ground state is in some doubt; see the notes after the results.", "structure": {"cell": {"a": 6.008, "c": 25.688}, "sites": [["Sr", "3a", 0, 0, 0], ["Sr", "3a", 0, 0, 0.1771], ["Sr", "3a", 0, 0, 0.5693], ["Gd", "3a", 0, 0, 0.3076], ["Gd", "3a", 0, 0, 0.4333], ["Gd", "3a", 0, 0, 0.7433], ["Gd", "3a", 0, 0, 0.8717], ["O", "9b", 0.0201, 0.6239, 0.0361], ["O", "9b", 0.0665, 0.3369, 0.9226], ["O", "9b", 0.0713, 0.732, 0.4825]], "relaxed_in": "r²SCAN", "starting_structure": "a guess, made by putting other elements into a known structure and scaling its cell"}, "values": {"highest_mode_slope_cm-1_per_GPa": 6.6, "highest_mode_gruneisen_parameter": 1.18, "least_gruneisen_parameter_of_modes_from_50_cm-1": 0.89, "modes": [{"frequency_cm-1": 73, "symmetry": "A", "allowed_in": "Raman and infrared", "gruneisen_parameter": 1.4, "slope_cm-1_per_GPa": 0.9, "kinetic_energy_and_motion": "Sr 75%, Gd 20%"}, {"frequency_cm-1": 81, "symmetry": "E", "allowed_in": "Raman and infrared", "gruneisen_parameter": 3.8, "slope_cm-1_per_GPa": 2.7, "kinetic_energy_and_motion": "Gd 43%, Sr 30%, O 26%"}, {"frequency_cm-1": 87, "symmetry": "E", "allowed_in": "Raman and infrared", "gruneisen_parameter": 1.4, "slope_cm-1_per_GPa": 1.1, "kinetic_energy_and_motion": "Gd 48%, Sr 32%, O 20%"}, {"frequency_cm-1": 103, "symmetry": "A", "allowed_in": "Raman and infrared", "gruneisen_parameter": 2.1, "slope_cm-1_per_GPa": 1.9, "kinetic_energy_and_motion": "Sr 59%, Gd 39%"}, {"frequency_cm-1": 123, "symmetry": "E", "allowed_in": "Raman and infrared", "gruneisen_parameter": 3.6, "slope_cm-1_per_GPa": 3.9, "kinetic_energy_and_motion": "Gd 49%, O 28%, Sr 23%"}, {"frequency_cm-1": 129, "symmetry": "A", "allowed_in": "Raman and infrared", "gruneisen_parameter": 1.5, "slope_cm-1_per_GPa": 1.7, "kinetic_energy_and_motion": "Gd 67%, Sr 29%"}, {"frequency_cm-1": 134, "symmetry": "A", "allowed_in": "Raman and infrared", "gruneisen_parameter": 1.0, "slope_cm-1_per_GPa": 1.2, "kinetic_energy_and_motion": "Sr 75%, Gd 21%"}, {"frequency_cm-1": 143, "symmetry": "E", "allowed_in": "Raman and infrared", "gruneisen_parameter": 2.5, "slope_cm-1_per_GPa": 3.1, "kinetic_energy_and_motion": "Sr 56%, O 28%, Gd 16%"}, {"frequency_cm-1": 165, "symmetry": "E", "allowed_in": "Raman and infrared", "gruneisen_parameter": 0.9, "slope_cm-1_per_GPa": 1.2, "kinetic_energy_and_motion": "Sr 45%, Gd 38%, O 16%"}, {"frequency_cm-1": 175, "symmetry": "E", "allowed_in": "Raman and infrared", "gruneisen_parameter": 1.07, "slope_cm-1_per_GPa": 1.6, "kinetic_energy_and_motion": "Gd 49%, Sr 34%, O 17%"}, {"frequency_cm-1": 183, "symmetry": "A", "allowed_in": "Raman and infrared", "gruneisen_parameter": 0.98, "slope_cm-1_per_GPa": 1.6, "kinetic_energy_and_motion": "Gd 88%"}, {"frequency_cm-1": 193, "symmetry": "E", "allowed_in": "Raman and infrared", "gruneisen_parameter": 1.14, "slope_cm-1_per_GPa": 1.9, "kinetic_energy_and_motion": "O 39%, Gd 35%, Sr 26%"}, {"frequency_cm-1": 194, "symmetry": "A", "allowed_in": "Raman and infrared", "gruneisen_parameter": 1.16, "slope_cm-1_per_GPa": 2.0, "kinetic_energy_and_motion": "Gd 62%, Sr 24%"}, {"frequency_cm-1": 200, "symmetry": "E", "allowed_in": "Raman and infrared", "gruneisen_parameter": 0.89, "slope_cm-1_per_GPa": 1.6, "kinetic_energy_and_motion": "O 40%, Gd 38%, Sr 22%"}, {"frequency_cm-1": 215, "symmetry": "A", "allowed_in": "Raman and infrared", "gruneisen_parameter": 1.29, "slope_cm-1_per_GPa": 2.5, "kinetic_energy_and_motion": "O 71%, Gd 27%"}, {"frequency_cm-1": 233, "symmetry": "A", "allowed_in": "Raman and infrared", "gruneisen_parameter": 1.96, "slope_cm-1_per_GPa": 4.0, "kinetic_energy_and_motion": "O 96%"}, {"frequency_cm-1": 243, "symmetry": "E", "allowed_in": "Raman and infrared", "gruneisen_parameter": 1.64, "slope_cm-1_per_GPa": 3.5, "kinetic_energy_and_motion": "O 89%"}, {"frequency_cm-1": 277, "symmetry": "A", "allowed_in": "Raman and infrared", "gruneisen_parameter": 1.26, "slope_cm-1_per_GPa": 3.1, "kinetic_energy_and_motion": "O 98%"}, {"frequency_cm-1": 309, "symmetry": "E", "allowed_in": "Raman and infrared", "gruneisen_parameter": 1.78, "slope_cm-1_per_GPa": 4.8, "kinetic_energy_and_motion": "O 90%"}, {"frequency_cm-1": 310, "symmetry": "A", "allowed_in": "Raman and infrared", "gruneisen_parameter": 1.63, "slope_cm-1_per_GPa": 4.5, "kinetic_energy_and_motion": "O 97%"}, {"frequency_cm-1": 334, "symmetry": "E", "allowed_in": "Raman and infrared", "gruneisen_parameter": 1.27, "slope_cm-1_per_GPa": 3.7, "kinetic_energy_and_motion": "O 99%"}, {"frequency_cm-1": 352, "symmetry": "E", "allowed_in": "Raman and infrared", "gruneisen_parameter": 1.25, "slope_cm-1_per_GPa": 3.9, "kinetic_energy_and_motion": "O 98%"}, {"frequency_cm-1": 369, "symmetry": "A", "allowed_in": "Raman and infrared", "gruneisen_parameter": 1.17, "slope_cm-1_per_GPa": 3.8, "kinetic_energy_and_motion": "O 97%"}, {"frequency_cm-1": 397, "symmetry": "A", "allowed_in": "Raman and infrared", "gruneisen_parameter": 1.16, "slope_cm-1_per_GPa": 4.1, "kinetic_energy_and_motion": "O 95%; stretches Gd–O"}, {"frequency_cm-1": 400, "symmetry": "E", "allowed_in": "Raman and infrared", "gruneisen_parameter": 1.76, "slope_cm-1_per_GPa": 6.2, "kinetic_energy_and_motion": "O 97%; stretches Gd–O"}, {"frequency_cm-1": 447, "symmetry": "E", "allowed_in": "Raman and infrared", "gruneisen_parameter": 1.73, "slope_cm-1_per_GPa": 6.8, "kinetic_energy_and_motion": "O 98%; stretches Gd–O"}, {"frequency_cm-1": 462, "symmetry": "E", "allowed_in": "Raman and infrared", "gruneisen_parameter": 1.85, "slope_cm-1_per_GPa": 7.5, "kinetic_energy_and_motion": "O 99%; stretches Gd–O"}, {"frequency_cm-1": 503, "symmetry": "A", "allowed_in": "Raman and infrared", "gruneisen_parameter": 1.23, "slope_cm-1_per_GPa": 5.5, "kinetic_energy_and_motion": "O 99%; stretches Gd–O"}, {"frequency_cm-1": 585, "symmetry": "A", "allowed_in": "Raman and infrared", "gruneisen_parameter": 1.11, "slope_cm-1_per_GPa": 5.7, "kinetic_energy_and_motion": "O 97%; stretches Gd–O"}, {"frequency_cm-1": 641, "symmetry": "A", "allowed_in": "Raman and infrared", "gruneisen_parameter": 1.18, "slope_cm-1_per_GPa": 6.6, "kinetic_energy_and_motion": "O 98%; stretches Gd–O"}], "bulk_modulus_GPa": 113, "percent_change_of_axes_for_1_percent_of_volume": {"a": 0.33, "c": 0.34}}, "ground_state": {"method": "r²SCAN", "program": "dft", "energy_above_hull_meV_per_atom": 75, "magnetic_order": "ferrimagnetic", "kind_of_order_is_decided_in_this_method": false}, "notes_on_the_results": {"notes": ["A separate calculation of its harmonic spectrum, by frozen waves, found no imaginary mode at its own wavevectors.", "The remaining notes are on the crystal's structure and ground state.", "The magnetic order is undecided, since the lowest states are too close to rank with confidence. Its opposed Gd moments are equal, as in an antiferromagnet, and it counts as ferrimagnetic only because no symmetry relates their sites."]}, "run_times": {"this_property": ["r²SCAN relaxation in a fixed cell, 5 runs (16 atoms, 196 k-points, spin-polarised): from 25 s (1 step) to 69 s (5 steps) on 16 vCPUs (AMD EPYC), summing to 4.0 min.", "r²SCAN finite-difference Γ-point phonons with their ground state, 3 runs (16 atoms, 32 k-points, spin-polarised): 3.4 to 9.2 min each on 16 vCPUs, summing to 21 min.", "Together these used 6.6 vCPU-hours."]}}